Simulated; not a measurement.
{"material": "amorphous SiO₂/largely crystalline HfO₂ with an oxide layer of 75% Sn and 25% Mg", "family": "dipole layers between amorphous silica and largely crystalline hafnia", "design": {"dopant": "Sn", "codopant": "Mg", "share": 25}, "added_cations_1e14_per_cm2": {"Mg": 1.81, "Sn": 5.44}, "method": "Learned potentials made this structure. NEP89 quenched the two films, and PET-MAD relaxed them, and then, with every mass set to 25 u, melted the middle of the stack at 5000 K, held it at 3200 K for 4.5 ps, cooled it to 1400 K in 9 ps and then to 100 K, and relaxed it. r²SCAN at 500 eV (PAW, Γ point, dipole correction) then relaxed it for up to 12 steps, towards 0.12 eV/Å. Atoms tagged 0 stayed where the potentials put them, and those tagged 2 moved as one body. The undoped stacks' and crystalline oxides' values were calculated beforehand in the DFT code, with the same PAW files. A threshold shift is the vacuum step of a blank, which is the same stack with a layer of HfO₂, less this stack's.", "check_against_measurements": "This method missed its check: for six elements, differences between mean shifts were 0.32 V off, where 0.25 was allowed and predicting no change gives 0.44. That supports a large change's direction, and not its size. The other quantities are unchecked. No measured shift was compared for Sn.", "limits": "There is no silicon channel, gate metal or fixed charge, and the layer was put at the interface by hand. The potentials have no explicit long-range electrostatics. PET-MAD's energies favour large dipoles more than r²SCAN's do, so it probably exaggerates differences between layers. The slab's free faces can set its gap. The melt's height is fixed by an assumed volume for each oxide, which the added thickness mostly repeats.", "note": "This is one small glass. Its step scatters from glass to glass by 0.6 to 1.2 V, depending on the layer, so only the mean of many is a prediction. A state's shares are as the DFT code divides it among the atoms, and another division would give other shares.", "zero_of_the_shifts": "The blank only adds HfO₂ to HfO₂, which should shift nothing, yet its vacuum step lies 0.26 ± 0.05 V from that of the stack with no layer, for an unknown cause. So the zero of these shifts is unsure by about that much, and those from the blank were mostly more negative than the measured ones. This layer's mean shift is negative from the blank and positive from the stack with no layer, so the calculation doesn't show which way it moves a threshold.", "threshold_shift_of_all_cells_V": {"mean": -0.098, "standard_error": 0.077, "cells": 116, "mean_from_the_stack_with_no_layer": 0.179}, "r2SCAN": {"vacuum_step_hafnia_less_silica_eV": -1.325, "slab_gap_eV": 2.891, "highest_filled_state_shares": {"Si": 0.0, "O": 0.95, "Hf": 0.05, "Sn": 0.0, "Mg": 0.0}, "lowest_empty_state_shares": {"Si": 0.01, "O": 0.58, "Hf": 0.1, "Sn": 0.3, "Mg": 0.01}, "threshold_shift_V": 0.164, "largest_force_left_eV_per_angstrom": 0.079, "dopants": {"Mg": {"effective_coordination_number": 4.26, "oxygen_bond_angstrom": 2.053, "share_of_its_oxygens_on_Si": 0.33, "share_of_its_oxygens_on_Hf": 0.78}, "Sn": {"effective_coordination_number": 5.17, "oxygen_bond_angstrom": 2.046, "share_of_its_oxygens_on_Si": 0.29, "share_of_its_oxygens_on_Hf": 0.75}}, "Si_O_Si_bridges": 41, "oxygens_on_one_Si": 14, "O_O_bonds": 0}, "structure_from_the_learned_potentials": {"cell_angstrom": [10.5, 10.5, 29.0], "elements": "Si Si O O Si O Si O Si Si O O O O O O Si O O Si O O Si O O O O O Si O O O O Si O O Si Si O O Si O Si Si O O Si Si O O O O O O Si O O O O O O O Si O O Si O Si Si O O Si O O O O O O Hf O Hf O O O Hf O O O O O O O Hf O O Hf O O O Hf O Hf Hf Hf Hf O Hf O Hf Hf O Hf O O O O O Hf O O Hf Hf O O Hf Hf O O O O O O O O O Hf Hf O O O Hf O Hf Hf O O O O O Sn Sn O O O O Sn Mg Mg O Sn O O O Sn Sn O", "tags": "0101000011100001110111100100111111100110000111000101011000111001111011102221111221112111112212221111212212212112212121122121211112111222112111121111111111111111111111", "positions_angstrom": [[4.026, 0.804, 5.98], [8.232, 6.589, 18.65], [7.85, 9.579, 5.134], [6.89, 7.421, 9.711], [6.425, 9.243, 5.892], [7.815, 1.216, 8.348], [9.622, 6.257, 5.809], [5.628, 2.714, 8.627], [3.644, 8.696, 9.413], [2.847, 2.437, 10.627], [2.871, 8.152, 13.231], [0.784, 2.546, 5.289], [5.471, 4.987, 5.34], [0.204, 5.222, 5.109], [9.85, 6.064, 7.428], [4.562, 7.688, 8.445], [6.932, 2.108, 9.355], [1.62, 6.108, 9.05], [6.724, 6.075, 7.401], [5.866, 6.692, 8.692], [10.292, 10.132, 15.002], [3.599, 3.685, 9.971], [8.813, 4.244, 10.586], [9.876, 7.841, 5.462], [8.093, 5.905, 5.3], [4.753, 9.681, 10.069], [2.8, 4.302, 5.228], [1.184, 4.244, 7.302], [7.337, 7.018, 11.226], [6.44, 1.192, 10.611], [1.286, 6.171, 11.794], [2.017, 1.724, 9.408], [3.082, 6.139, 15.986], [4.721, 4.033, 8.903], [5.43, 5.35, 9.499], [3.598, 0.368, 7.513], [8.024, 10.09, 8.257], [1.479, 6.984, 10.423], [2.921, 7.745, 10.514], [4.524, 2.376, 5.824], [1.084, 0.961, 5.592], [5.212, 10.276, 5.508], [9.383, 9.387, 5.704], [9.588, 8.868, 10.836], [0.599, 7.602, 14.311], [3.887, 1.36, 11.246], [1.238, 4.073, 5.69], [2.177, 0.593, 8.302], [4.113, 4.438, 7.481], [8.652, 3.09, 14.548], [6.049, 7.687, 5.493], [2.319, 9.579, 8.976], [2.629, 0.649, 5.111], [8.66, 9.677, 9.732], [8.631, 10.373, 14.679], [6.734, 9.429, 7.494], [9.28, 9.691, 7.309], [1.032, 0.646, 7.18], [7.788, 3.412, 9.675], [10.083, 4.603, 9.606], [0.14, 7.87, 10.107], [10.432, 10.447, 5.011], [4.257, 4.004, 5.923], [8.14, 8.854, 14.785], [8.194, 0.822, 13.403], [9.058, 2.239, 13.152], [8.912, 3.255, 11.901], [0.467, 5.274, 8.322], [5.143, 0.345, 11.131], [8.479, 8.058, 11.705], [0.401, 7.644, 17.237], [6.55, 6.152, 5.807], [5.546, 9.861, 23.178], [8.012, 8.441, 21.835], [2.996, 9.984, 23.291], [8.077, 2.668, 19.955], [0.714, 2.298, 15.434], [0.283, 1.242, 21.312], [9.484, 7.569, 15.724], [0.019, 10.012, 23.334], [9.848, 1.438, 22.981], [1.0, 4.694, 17.287], [0.245, 8.433, 21.285], [9.272, 5.712, 15.401], [9.615, 4.775, 22.848], [9.03, 5.191, 18.559], [9.828, 2.632, 17.562], [8.926, 7.815, 19.459], [4.398, 0.601, 18.751], [0.161, 4.572, 21.089], [3.108, 6.642, 23.218], [8.036, 4.59, 21.664], [10.321, 4.076, 15.876], [0.611, 3.101, 23.127], [8.481, 6.467, 23.309], [6.768, 10.046, 21.608], [8.004, 7.381, 17.23], [8.344, 0.81, 16.003], [5.408, 5.184, 21.178], [1.987, 6.297, 17.803], [5.576, 1.385, 21.372], [4.023, 9.193, 19.24], [4.251, 8.324, 22.729], [1.941, 3.097, 21.602], [3.672, 0.893, 15.561], [2.764, 8.351, 21.315], [1.652, 10.047, 21.684], [6.887, 6.306, 19.558], [4.303, 1.138, 22.982], [0.04, 0.915, 16.781], [3.472, 2.647, 14.411], [9.673, 8.116, 22.886], [0.421, 6.527, 23.19], [5.229, 8.649, 20.9], [2.841, 4.889, 21.374], [6.748, 2.698, 17.565], [5.828, 1.828, 23.989], [5.224, 5.009, 19.052], [2.355, 0.432, 13.967], [8.698, 3.047, 23.69], [6.977, 6.416, 21.791], [9.745, 3.554, 19.387], [8.087, 0.957, 22.26], [5.38, 5.615, 17.129], [4.37, 5.025, 22.883], [4.804, 7.538, 16.601], [5.993, 4.054, 14.841], [1.866, 9.836, 19.598], [1.204, 6.813, 19.619], [3.527, 3.102, 23.052], [7.056, 10.457, 19.606], [3.466, 5.662, 18.974], [1.524, 2.89, 19.518], [5.599, 6.854, 23.165], [2.781, 1.233, 21.46], [1.734, 6.551, 21.62], [6.368, 1.817, 19.284], [5.643, 8.664, 18.034], [6.059, 4.38, 23.669], [1.147, 4.511, 14.294], [4.819, 8.546, 13.562], [9.724, 9.999, 18.008], [0.279, 8.603, 19.075], [6.888, 2.894, 22.75], [0.02, 1.648, 13.037], [4.702, 3.1, 19.426], [3.162, 8.103, 17.812], [8.06, 5.55, 11.197], [5.585, 1.121, 15.378], [6.987, 2.448, 15.638], [4.083, 4.348, 15.495], [5.647, 7.216, 14.813], [3.863, 5.329, 13.651], [4.23, 9.317, 15.359], [0.011, 9.677, 11.923], [3.039, 2.091, 18.539], [5.873, 5.643, 13.629], [7.689, 9.213, 18.242], [5.41, 10.128, 12.548], [1.153, 9.41, 13.515], [3.766, 2.849, 16.843], [2.097, 0.801, 17.128], [1.924, 3.049, 11.75], [2.046, 6.221, 13.617], [1.663, 2.533, 13.613], [6.093, 7.045, 12.272]]}, "structure_after_r2SCAN": {"cell_angstrom": [10.5, 10.5, 29.0], "elements": "Si Si O O Si O Si O Si Si O O O O O O Si O O Si O O Si O O O O O Si O O O O Si O O Si Si O O Si O Si Si O O Si Si O O O O O O Si O O O O O O O Si O O Si O Si Si O O Si O O O O O O Hf O Hf O O O Hf O O O O O O O Hf O O Hf O O O Hf O Hf Hf Hf Hf O Hf O Hf Hf O Hf O O O O O Hf O O Hf Hf O O Hf Hf O O O O O O O O O Hf Hf O O O Hf O Hf Hf O O O O O Sn Sn O O O O Sn Mg Mg O Sn O O O Sn Sn O", "tags": "0101000011100001110111100100111111100110000111000101011000111001111011102221111221112111112212221111212212212112212121122121211112111222112111121111111111111111111111", "positions_angstrom": [[4.026, 0.804, 5.98], [8.131, 6.788, 18.503], [7.85, 9.579, 5.134], [6.889, 7.476, 9.667], [6.425, 9.243, 5.892], [7.815, 1.216, 8.348], [9.622, 6.257, 5.809], [5.628, 2.714, 8.627], [3.661, 8.715, 9.4], [2.839, 2.47, 10.597], [2.833, 8.287, 13.157], [0.784, 2.546, 5.289], [5.471, 4.987, 5.34], [0.204, 5.222, 5.109], [9.85, 6.064, 7.428], [4.567, 7.713, 8.416], [6.942, 2.129, 9.337], [1.618, 6.113, 9.052], [6.724, 6.075, 7.401], [5.864, 6.712, 8.673], [10.228, 10.244, 14.929], [3.62, 3.716, 9.975], [8.792, 4.298, 10.529], [9.876, 7.841, 5.462], [8.093, 5.905, 5.3], [4.763, 9.707, 10.064], [2.8, 4.302, 5.228], [1.184, 4.244, 7.302], [7.342, 7.073, 11.173], [6.449, 1.237, 10.606], [1.31, 6.222, 11.806], [2.022, 1.752, 9.376], [2.902, 6.398, 15.814], [4.735, 4.046, 8.898], [5.441, 5.371, 9.488], [3.598, 0.368, 7.513], [8.024, 10.09, 8.257], [1.506, 7.001, 10.419], [2.962, 7.741, 10.492], [4.524, 2.376, 5.824], [1.084, 0.961, 5.592], [5.212, 10.276, 5.508], [9.383, 9.387, 5.704], [9.604, 8.897, 10.813], [0.557, 7.74, 14.27], [3.872, 1.391, 11.227], [1.238, 4.073, 5.69], [2.177, 0.593, 8.302], [4.113, 4.438, 7.481], [8.631, 3.199, 14.468], [6.049, 7.687, 5.493], [2.324, 9.594, 8.993], [2.629, 0.649, 5.111], [8.66, 9.691, 9.726], [8.58, 10.486, 14.558], [6.734, 9.429, 7.494], [9.28, 9.691, 7.309], [1.032, 0.646, 7.18], [7.791, 3.445, 9.619], [10.086, 4.625, 9.594], [0.179, 7.911, 10.107], [10.432, 10.447, 5.011], [4.257, 4.004, 5.923], [8.065, 8.976, 14.615], [8.152, 0.942, 13.292], [9.04, 2.34, 13.086], [8.905, 3.34, 11.844], [0.467, 5.274, 8.322], [5.143, 0.4, 11.102], [8.506, 8.07, 11.68], [0.252, 7.857, 17.139], [6.55, 6.152, 5.807], [5.424, 10.174, 23.038], [7.889, 8.754, 21.695], [2.874, 10.297, 23.151], [7.933, 2.959, 19.823], [0.653, 2.464, 15.37], [0.144, 1.575, 21.16], [9.384, 7.713, 15.588], [-0.103, 10.325, 23.194], [9.725, 1.75, 22.841], [0.974, 4.93, 17.209], [0.126, 8.717, 21.154], [9.198, 5.853, 15.294], [9.492, 5.088, 22.708], [8.95, 5.401, 18.398], [9.754, 2.826, 17.464], [8.794, 7.986, 19.371], [4.256, 0.77, 18.722], [0.037, 4.848, 20.948], [2.985, 6.955, 23.079], [7.913, 4.902, 21.524], [10.276, 4.252, 15.822], [0.489, 3.414, 22.988], [8.358, 6.78, 23.169], [6.645, 10.359, 21.468], [7.897, 7.594, 17.098], [8.267, 0.914, 15.88], [5.308, 5.442, 21.059], [1.854, 6.622, 17.658], [5.453, 1.698, 21.232], [3.838, 9.328, 19.098], [4.128, 8.637, 22.589], [1.818, 3.41, 21.462], [3.608, 1.046, 15.457], [2.641, 8.664, 21.175], [1.53, 10.36, 21.545], [6.763, 6.494, 19.361], [4.18, 1.45, 22.842], [-0.047, 1.08, 16.678], [3.439, 2.787, 14.315], [9.55, 8.429, 22.746], [0.298, 6.84, 23.05], [5.132, 8.897, 20.786], [2.719, 5.202, 21.234], [6.668, 2.787, 17.403], [5.706, 2.141, 23.85], [5.049, 5.337, 18.954], [2.288, 0.556, 13.916], [8.576, 3.36, 23.55], [6.854, 6.729, 21.652], [9.646, 3.778, 19.27], [7.964, 1.27, 22.12], [5.105, 5.628, 16.939], [4.248, 5.338, 22.743], [4.599, 7.764, 16.443], [5.968, 4.129, 14.724], [1.694, 10.11, 19.483], [1.082, 7.075, 19.488], [3.405, 3.414, 22.912], [6.927, 10.72, 19.458], [3.515, 6.452, 18.905], [1.437, 3.169, 19.386], [5.477, 7.166, 23.026], [2.658, 1.546, 21.32], [1.612, 6.864, 21.481], [6.238, 2.078, 19.153], [5.465, 8.794, 17.938], [5.937, 4.693, 23.53], [1.101, 4.647, 14.243], [4.813, 8.593, 13.431], [9.566, 10.217, 17.928], [0.116, 8.851, 18.976], [6.766, 3.207, 22.61], [-0.002, 1.739, 12.998], [4.536, 3.409, 19.229], [2.918, 8.504, 17.526], [8.018, 5.592, 11.135], [5.517, 1.23, 15.269], [6.944, 2.536, 15.488], [4.084, 4.491, 15.449], [5.59, 7.306, 14.759], [3.852, 5.45, 13.612], [4.203, 9.423, 15.218], [-0.014, 9.762, 11.882], [2.9, 2.241, 18.437], [5.861, 5.724, 13.56], [7.524, 9.432, 18.105], [5.431, 10.206, 12.524], [1.127, 9.524, 13.461], [3.623, 2.935, 16.713], [1.986, 0.938, 17.048], [1.883, 3.096, 11.683], [2.039, 6.362, 13.644], [1.613, 2.69, 13.559], [6.088, 7.138, 12.211]]}, "run_times": ["melt and quench of 2 cells with the learned potential PET-MAD, 64 runs (166 atoms): 2,126 to 6,181 s each on 4 vCPUs (AMD EPYC, Intel Xeon).", "r²SCAN relaxation, 127 runs (166 atoms): 137 to 1,280 s each on 16 vCPUs (AMD EPYC, Intel Xeon).", "HSE06 single point, 4 runs (166 atoms): 487 to 764 s each on 16 vCPUs (AMD EPYC, Intel Xeon)."]}